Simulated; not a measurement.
{"formula": "ScAl", "space_group": "P4/mmm", "property": "relaxed structure and formation energy", "method": {"name": "r²SCAN", "program": "dft", "known_error": "On alloys and other crystals with few anions or none in our tests, it missed measured formation enthalpies by 0.05 eV per atom and volumes by 1.5% on average. Its competing phases and elements may have used any of our builds. Put on one zero, their energies agreed within 0.13 meV per atom in nine of ten, but about one magnetic run in fifty ended in another state."}, "notes": ["A learned potential took the relaxation's first steps, and DFT finished it. No distortion of lower symmetry was looked for, except any that an order of spins or orbitals brings, so the crystal may be unstable against one.", "The hull is built from a list of measured and predicted phases of these elements, in the same method. Most of those were relaxed by a learned potential and then loosely by DFT, which in a few left the potential's cell as it was.", "In our tests the cohesive energies of 22 transition metals missed by 0.4 eV per atom on average, and a compound carries its elements' errors in proportion.", "The states at the Fermi level are averaged over about 0.1 eV.", "The formation energy is relative to hcp Sc (ferromagnetic in r²SCAN, unlike the real metal; the moments lower that metal by about 40 meV per Sc atom) and fcc Al."], "caution": "Some of these results are doubtful; see the notes after them.", "values": {"formation_energy_eV_per_atom": -0.473, "energy_above_hull_meV_per_atom": 6, "cohesive_energy_eV_per_atom": 4.28, "band_gap_eV": 0.0, "states_at_fermi_level_per_eV_per_atom": 0.53, "unenhanced_sommerfeld_coefficient_mJ_per_K2_per_mol_of_atoms": 1.25, "density_g_per_cm3": 3.09, "volume_Å3_per_atom": 19.36, "magnetic_order": "antiferromagnetic", "kind_of_order_is_decided_in_this_method": true, "net_moment_μB_per_formula_unit": 0.0, "dimensions_of_bonding": 3, "is_polar": false, "nearest_neighbours_Å": {"Sc–Al": 2.99}, "neighbours": {"Sc": "8 Al at 2.99 Å and 4 Sc at 3.06 Å [cuboctahedron]", "Al": "8 Sc at 2.99 Å and 4 Al at 3.06 Å [cuboctahedron]"}, "lowest_mixture_of_other_formulas": [{"formula": "Sc2Al", "space_group": "P6_3/mmc", "share_of_atoms": 0.5, "formation_energy_eV_per_atom": -0.376, "structure_is_from": "the Materials Project"}, {"formula": "ScAl2", "space_group": "Fd-3m", "share_of_atoms": 0.5, "formation_energy_eV_per_atom": -0.53, "structure_is_from": "the Materials Project"}], "energy_above_that_mixture_meV_per_atom": -20}, "structure": {"cell": {"a": 3.058, "c": 4.14}, "sites": [["Sc", "1a", 0, 0, 0], ["Al", "1d", 0.5, 0.5, 0.5]], "relaxed_in": "r²SCAN", "before_relaxation": {"source": "a guess, made by putting other elements into another crystal's structure, and relaxing or resizing it with learned potentials", "space_group": "P4/mmm", "cell": {"a": 3.067, "c": 4.12}, "sites": [["Sc", "1a", 0, 0, 0], ["Al", "1d", 0.5, 0.5, 0.5]]}}, "notes_on_the_results": {"notes": ["The crystal lies 6 meV per atom above another structure of this formula, one from OQMD in space group Pbam. That structure has a formation energy of −0.479 eV per atom and 19.4 Å³ per atom, and is listed with 8 atoms in its primitive cell. On its own mesh of k-points, that structure's gap is zero in r²SCAN.", "Another structure of this formula, one from the Materials Project in space group Pm-3m, lies 1 meV per atom above the crystal, which counts as a tie, and has nearly the same volume.", "The relaxed crystal is itself among the listed phases, one built by analogy with a form of ScIn.", "DFT often gives a metal weak moments that the real one lacks, so this one's may not be real."]}, "run_times": {"relaxation_and_ground_state": ["The learned potential PET-MAD, first guess at the structure, which DFT may not use (2 atoms): 17 s on 4 vCPUs (AMD EPYC).", "r²SCAN single point, 11 runs: from 5 s (2 atoms, 1,936 k-points, light settings) to 11 s (4 atoms, 1,024 k-points, spin-polarised, light settings) on 4 vCPUs (Intel Xeon), summing to 88 s.", "r²SCAN single point (8 atoms, 504 k-points, spin-polarised, light settings): 12 s on 16 vCPUs (Intel Xeon).", "r²SCAN relaxation (2 atoms, 2,304 k-points, spin-polarised, 6 steps): 29 s on 4 vCPUs (Intel Xeon).", "r²SCAN relaxation, 3 runs (spin-polarised): from 9 s (2 atoms, 5,324 k-points, 5 steps) to 14 s (2 atoms, 5,408 k-points, 5 steps) on 16 vCPUs (Intel Xeon), summing to 35 s.", "r²SCAN single point with band energies (4 atoms, 2,704 k-points, bands at 256 k-points, spin-polarised): 8 s on 16 vCPUs (Intel Xeon).", "Together these used 24 vCPU-minutes."]}}